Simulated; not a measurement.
{"formula": "La6InSb2Te3", "space_group": "C2/m", "property": "Mössbauer parameters", "of": {"nucleus": "121Sb"}, "method": {"name": "r²SCAN+rVV10", "program": "dft", "known_error": "In our tests its isomer shifts missed 16 measured ones by 0.5 mm/s on average, and its quadrupole couplings missed 83 measured ones of various elements, three of them Sb's, by 10% in the median."}, "notes": ["The parameters are for atoms at rest. Velocities are for the γ ray of 37.13 keV. The coupling is eQVzz, for the ground level's tabulated quadrupole moment Q of −543 mb (Stone, IAEA, INDC(NDS)-0833, 2021).", "The isomer shift is against InSb, from the density at the nucleus by a straight line that is fitted to the measured shifts of 16 sites. In our tests that line put InSb itself at +0.47 mm/s, and not at zero. How well it ranks similar crystals hasn't been tested.", "Spin–orbit coupling is left out, which can move the gradients at and beside In, Sb and Te. In our tests it moved some heavy elements' by next to nothing, and Bi's in Bi₂Se₃ by over half."], "values": {"sites": {"Sb": {"isomer_shift_mm_per_s": 1.17, "quadrupole_coupling_mm_per_s": -0.86, "Vzz_1e21_V_per_m2": 1.96, "asymmetry": 0.06, "Vzz_axis": "at 55° to its shortest bond (to La)"}}}, "structure": {"cell": {"a": 20.092, "b": 4.561, "c": 9.288, "beta": 103.29}, "sites": [["La", "4i", 0.164, 0, 0.0873], ["La", "4i", 0.1686, 0, 0.5782], ["La", "4i", 0.4987, 0, 0.7528], ["In", "2a", 0, 0, 0], ["Sb", "4i", 0.3328, 0, 0.6652], ["Te", "2c", 0, 0, 0.5], ["Te", "4i", 0.3318, 0, 0.1672]], "relaxed_in": "r²SCAN+rVV10", "starting_structure": "a calculated one from the Alexandria database"}, "ground_state": {"method": "r²SCAN+rVV10", "program": "dft", "energy_above_hull_meV_per_atom": 32, "magnetic_order": "none"}, "notes_on_the_results": {"notes": ["By Löwdin's projections, Sb's valence shell holds 1.52 s and 3.88 p electrons, of which the p orbital along the axis of Vzz holds 1.30 electrons, and the two across it 1.29 each on average. These counts move charge from anions to cations, so they compare only between sites with like neighbours, and to about 0.03 electron. In our tests an imbalance of under 0.2 electron followed the gradient poorly. In a few test crystals an s electron was worth about −19 mm/s of shift, and a p electron +1."]}, "run_times": {"this_property": ["r²SCAN+rVV10 single point with electric field gradients, 2 runs (12 atoms): 25 s (240 k-points) and 42 s (576 k-points) on 16 vCPUs (AMD EPYC).", "r²SCAN+rVV10 single point (12 atoms, 240 k-points): 33 s on 16 vCPUs (AMD EPYC).", "Together these used 27 vCPU-minutes."]}}